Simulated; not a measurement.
{"formula": "SrMg8Ga4", "space_group": "I4/mmm", "property": "orbital make-up of the electronic states", "method": {"name": "r²SCAN, with Löwdin's projections of the states", "program": "our DFT code", "known_error": "In our tests on 61 crystals, our DFT code and VASP agreed within 0.05 eV on a centre and 1 point on a share nine times in ten, but another choice of orbitals often changes a share by 10 to 60% of itself, and typically moves a centre by 0.1 eV, or by 0.3 for an early metal's d and 0.7 for a metal's p."}, "notes": ["Our DFT code projects the states on free atoms' orbitals, made orthogonal by Löwdin's method, and our own script averages over energy, so counts and shares are approximate.", "A shell's centre is the mean energy of the middle 80% of its filled states, over all its element's atoms, and its marks are the means around their 10% and 90% points. Its count includes its share of the bonds, so a formally empty shell has one too.", "Energies are from the Fermi level, and states are counted down to −17 eV. A shell may have gaps between its marks, so its centre is a mean and needn't be a level. Weight in a distant band can pull a mark far out, and the centre too.", "Densities of states are of both spins, and are converged to about 5%, except beside narrow peaks and in dips. Those at the Fermi level are averaged over about 0.1 eV, so beside a steep edge they take in its tail.", "The empty d shell of Sr is projected on for the shares, and not for the counts.", "The d shell of Sr is wide enough to take in part of the neighbours' states, so its weight at the Fermi level can be too high."], "caution": "Some of these results are doubtful; see the notes after them.", "structure": {"cell": {"a": 9.833, "c": 5.737}, "sites": [["Sr", "2a", 0, 0, 0], ["Mg", "8i", 0.3508, 0, 0], ["Mg", "8j", 0.2814, 0.5, 0], ["Ga", "8f", 0.25, 0.25, 0.25]], "relaxed_in": "r²SCAN", "starting_structure": "a calculated one from the Alexandria database"}, "values": {"filled_shells": {"Ga 4s": {"electrons_per_atom": 1.5, "centre_eV": -6.21, "lower_mark_eV": -8.7, "upper_mark_eV": -1.8}, "Ga 4p": {"electrons_per_atom": 3.3, "centre_eV": -2.77, "lower_mark_eV": -6.1, "upper_mark_eV": -0.7}}, "states_at_the_fermi_level_per_eV_per_atom": 0.33, "mean_states_per_eV_per_atom_in_ranges_from_the_fermi_level": {"−1.5 to 0 eV": 0.37, "−0.3 to 0 eV": 0.34, "0 to 0.3 eV": 0.35, "0 to 1.5 eV": 0.37}, "shares_at_the_fermi_level_percent": {"Ga 4p": 36, "Sr 4d": 12, "Ga 4s": 9, "the rest": 43}, "states_at_the_fermi_level_per_eV_per_atom_of_its_element": {"Sr 4d": 0.53, "Ga 4s": 0.092, "Ga 4p": 0.39}}, "ground_state": {"method": "r²SCAN", "program": "our DFT code", "energy_above_hull_meV_per_atom": 45, "magnetic_order": "none"}, "notes_on_the_results": {"notes": ["Within 1.5 eV of the Fermi level the density of states, per eV and atom and averaged over about 0.1 eV, is highest (0.47) at −0.85 eV. Within 1.5 eV of the Fermi level it is lowest (0.30) at +0.30 eV.", "The rest of the states lies in shells that aren't named, such as most elements' outer s, or in no orbital, as between the atoms. At the Fermi level it is so large that the named shells are a poor description. Most metals' empty p shells aren't projected on, so their neighbours' counts and shares take in part of that weight."]}, "run_times": {"this_property": ["Our DFT code, r²SCAN single point with density of states, 2 runs (13 atoms, 7×7×7 k-mesh, 13×13×13 k-mesh for the density of states): 32 s each on 16 vCPUs (AMD EPYC).", "Of these, the runs added for the analysis of the shells (methods run: r²SCAN) used 8.5 vCPU-minutes.", "Of these, the runs added for the analysis of the Fermi level (methods run: r²SCAN) used 8.5 vCPU-minutes.", "A calculation may also rest on runs that weren't added for it."]}}